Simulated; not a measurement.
{"formula": "La3TiAs5", "space_group": "P6_3/mcm", "property": "optical response and colour of a metal", "method": {"name": "r²SCAN", "program": "dft", "known_error": "In our tests on 21 metals, its reflectance near 633 nm missed the measured one by 4 percentage points in the median, but by 19 to 28 in copper, TiN and AuAl₂, and in an earlier test by 38 in VN."}, "notes": ["The spectrum is that of independent particles, without local fields or spin–orbit coupling. The free electrons' damping isn't calculated, but taken as 0.1 eV. The transitions between bands are smeared by 0.1 eV, and their lifetimes, which would smooth peaks and dips, are left out.", "A reflectance is a flat surface's at normal incidence, and the colour is that of its mirror reflection in daylight. They and ε are means over polarisations. The film is free-standing and has that mean ε, and the sunlight is AM1.5G. The sphere is far smaller than the wavelength, and a value for a range is a mean over photon energy. The dip is the lowest clear local minimum from 390 to 750 nm, and its place is only rough.", "r²SCAN misplaces the f levels of La, so the transitions from or to them are unreliable.", "The lowest plasmon is taken as the first energy at which ε₁ rises through zero with an ε₂ under 2, or under 5 if that zero is sharp. The strongest peak of energy loss can lie far higher. Over 8 eV ε₁ often grazes zero, so the plasmon can be many eV wide, and another zero could have counted. Its energy hasn't been tested against measurement."], "values": {"unscreened_plasma_energy_of_free_electrons_eV": 3.27, "least_unscreened_plasma_energy_over_polarisations_eV": 1.81, "polarisation_of_plasmon_and_onset": "along c", "lowest_plasmon_eV": 10.64, "interband_onset_eV": null, "reflectance_percent": {"450 nm": 43, "550 nm": 44, "633 nm": 49, "650 nm": 49}, "permittivity_at_633_nm": {"ε1": 7.1, "ε2": 17}, "dip_in_reflectance": {"wavelength_nm": 430, "reflectance_percent": 39}, "interband_ε2": {"0.5 eV": 30, "0.75 eV": 22, "1 eV": 12, "1.25 eV": 8.7, "1.5 eV": 11, "2 eV": 16, "3 eV": 12, "5 eV": 13}, "colour_CIELAB": {"L*": 73, "a*": 1, "b*": 3, "C*": 3}, "sunlight_absorbed_by_an_opaque_piece_percent": 53, "daylight_through_a_10_nm_film_percent": 29, "width_of_hyperbolic_range_eV": 0.0, "absorption_of_a_small_sphere_in_water_um2_per_um3": {"400 to 700 nm": 13, "700 to 1350 nm": 4.6}, "mean_interband_ε2_from_800_to_2500_nm": 15}, "structure": {"cell": {"a": 9.021, "c": 5.969}, "sites": [["La", "6g", 0.3802, 0, 0.25], ["Ti", "2b", 0, 0, 0], ["As", "4d", "1/3", "2/3", 0], ["As", "6g", 0.7593, 0, 0.25]], "relaxed_in": "r²SCAN", "starting_structure": "a calculated one from the Open Quantum Materials Database"}, "ground_state": {"method": "r²SCAN", "program": "dft", "energy_above_hull_meV_per_atom": 23, "magnetic_order": "none"}, "notes_on_the_results": {"notes": ["The free electrons' plasma energy is 3.27 eV (1.8 across c and 5.1 along c). The plasmon is given for light polarised along c, where the crystal conducts best. That polarisation's ε₁ first rises through zero at 1.45 eV, but with an ε₂ of 14 that is too damped to count as a plasmon. The lowest zero that is sharp, or has little loss, is the plasmon at 10.64 eV.", "Up to 8 eV, the mean ε₂ of the transitions between bands has local peaks of 17 at 1.9 eV and 15 at 3.4 eV. For light polarised along c, the ε₂ of the transitions between bands is already over 1 at 0.3 eV, the lowest energy that is looked at, so no onset is given. A clear window, in which it stays under 1 just above the plasmon, is looked for only where the plasmon lies under 5 eV.", "At 633 nm, by axis, ε is 13 + 16i across c and −3.7 + 18i along c. Depending on the polarisation, it reflects 45% across c and 56% along c, a contrast of 11 points.", "Between 0.5 and 5 eV, a small sphere of it in water absorbs with its most prominent peak at 2.80 eV, where its cross-section for each volume is 19 μm² per μm³ and ε is 1.4 + 11i for the polarisation that absorbs most. By 5 eV that cross-section has risen further, to 42. The sphere's plasmon needs ε₁ near −3.5 and a small ε₂.", "From 0.71 eV to 1.45 eV, ε₁ is negative for one polarisation and positive for another, and that is the widest of several such stretches. But to count as hyperbolic it has to be larger in size than ε₂ in both, and no such range is 0.05 eV wide. Within that stretch it comes nearest at 1.00 eV, where ε is 9.2 + 7.6i across c and −23 + 24i along c."]}, "run_times": {"this_property": ["r²SCAN single point with independent-particle optics (18 atoms, 200 k-points, 200 empty bands): 69 min on 16 vCPUs (AMD EPYC)."]}}